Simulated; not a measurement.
{"material": "amorphous Al₀.₆P₀.₄O₁.₁₆N₀.₅ on 4H-SiC", "family": "amorphous insulators on GaN and silicon carbide", "design": {"channel": "4H-SiC", "host": "Al", "guest": "P", "share": 0.4, "nitrogen": 0.3}, "what": "one periodic stack of amorphous Al₀.₆P₀.₄O₁.₁₆N₀.₅ and 4H-SiC(0001), with two interfaces", "formula": "Al27C120H24N25O60P18Si120", "method": "Quenched from the melt with the learned potential PET-MAD, and partly relaxed in r²SCAN with the channel's inner planes held. The barriers use this stack's line-up, HSE06 edges for the channel, and dielectric-dependent PBE0 edges for the vibrating glass. The channel is two mirrored halves, whose backs are capped with hydrogen and face each other across a gap.", "check_against_measurements": {"summary": "Barriers for holes were compared with 18 photoemission values from three groups, mostly of simple oxides on GaN. A change of insulator within one group's values was 0.63 eV off, against 1.03 eV for predicting no change, but among the metal oxides alone it was hardly better than predicting no change. Barriers for electrons failed the same check (1.6 eV off, no better than no change), and oxynitrides, the interface's own dipole and the other properties are unchecked.", "properties": {"barrier for holes": {"bar": "missed, with an error in a change of 0.63 eV, where 0.5 was allowed and predicting no change gives 1.03", "least_change_taken_as_resolved": "0.65 eV"}}, "failed": {"barrier for electrons": "an error in a change of 1.63 eV, against a bar of 0.50 and 1.60 for predicting no change"}}, "known_limit": "Against 12 measured cases on GaN and SiC, ten of this method's conduction edges were within about 0.8 eV, as often high as low. MgO's was about 3 eV too low, and that of an oxide of Al and Ti 1.5 eV too high. So a change in the barrier for electrons between insulators was no better than predicting none.", "caveats": ["By our own rule, a cell is partly crystallised if its cations' strongest Bragg peak is over half a perfect crystal's. Glassy ones have 0.15 to 0.4 of it, and some lie between.", "The hybrid's gaps of these glasses can miss those of real films by about 2 eV either way. Silica's is 9.9 eV against a measured 8.9 (Afanas'ev and Stesmans, 2000), and MgO's barriers on GaN are 2.3 eV for holes and 0.1 for electrons, against a measured 1.2 and 2.8 (Supardan and colleagues, 2019)."], "against_photoemission": "This very pair wasn't compared. In the check's Al₂O₃ on 4H-SiC, the insulator's conduction edge over the channel's valence edge is 0.82 eV below one group's measured value, and the barrier for holes is 0.71 eV above one group's measured value. Nitrogen moves the valence edge, and this design may miss by another amount.", "quench_ps": 13.8, "partly_crystallised": false, "strongest_bragg_peak_of_the_cations": 0.197, "barriers_ev": {"electrons": 2.096, "holes": 1.517}, "r2scan_gap_at_one_k_point_ev": 2.307, "largest_force_left_ev_angstrom": 0.092, "structure_from_learned_potential": {"lattice_angstrom": [[9.228, 5.328, 0.0], [-9.228, 5.328, 0.0], [0.0, 0.0, 45.035]], "sites_fractional": [["Si", 0.0003, 0.512, 0.6102], ["Si", 0.1613, 0.8368, 0.6091], ["Si", 0.0029, 0.0096, 0.6092], ["Si", 0.1708, 0.3456, 0.6093], ["Si", 0.3293, 0.6782, 0.6062], ["Si", 0.3315, 0.1682, 0.6097], ["Si", 0.4934, 0.4995, 0.6091], ["Si", 0.6552, 0.832, 0.6096], ["Si", 0.5, 0.9997, 0.6067], ["Si", 0.6615, 0.3335, 0.6071], ["Si", 0.8267, 0.6701, 0.6081], ["Si", 0.8405, 0.1735, 0.6095], ["C", 0.1589, 0.6706, 0.5935], ["C", 0.332, 0.0021, 0.5953], ["C", 0.1692, 0.1752, 0.595], ["C", 0.3342, 0.5088, 0.5945], ["C", 0.4989, 0.8378, 0.592], ["C", 0.497, 0.3347, 0.5944], ["C", 0.6609, 0.6673, 0.5952], ["C", 0.8312, 0.0025, 0.5965], ["C", 0.6701, 0.1705, 0.5949], ["C", 0.8301, 0.5027, 0.5958], ["C", 0.9949, 0.8372, 0.5949], ["C", 0.0012, 0.3422, 0.5962], ["Si", 0.1647, 0.667, 0.5523], ["Si", 0.3327, 0.0, 0.5529], ["Si", 0.1675, 0.1684, 0.553], ["Si", 0.3339, 0.5013, 0.5527], ["Si", 0.5001, 0.834, 0.5516], ["Si", 0.499, 0.3333, 0.5525], ["Si", 0.6653, 0.6667, 0.5529], ["Si", 0.8327, 0.0003, 0.5535], ["Si", 0.6676, 0.167, 0.5525], ["Si", 0.8333, 0.5006, 0.5529], ["Si", 0.9988, 0.8339, 0.5529], ["Si", 0.0003, 0.3352, 0.5532], ["C", 0.1667, 0.5, 0.5387], ["C", 0.3333, 0.8333, 0.5387], ["C", 0.1667, 1.0, 0.5387], ["C", 0.3333, 0.3333, 0.5387], ["C", 0.5, 0.6667, 0.5387], ["C", 0.5, 0.1667, 0.5387], ["C", 0.6667, 0.5, 0.5387], ["C", 0.8333, 0.8333, 0.5387], ["C", 0.6667, 1.0, 0.5387], ["C", 0.8333, 0.3333, 0.5387], ["C", 0.0, 0.6667, 0.5387], ["C", 0.0, 0.1667, 0.5387], ["Si", 0.1667, 0.5, 0.4967], ["Si", 0.3333, 0.8333, 0.4967], ["Si", 0.1667, 1.0, 0.4967], ["Si", 0.3333, 0.3333, 0.4967], ["Si", 0.5, 0.6667, 0.4967], ["Si", 0.5, 0.1667, 0.4967], ["Si", 0.6667, 0.5, 0.4967], ["Si", 0.8333, 0.8333, 0.4967], ["Si", 0.6667, 1.0, 0.4967], ["Si", 0.8333, 0.3333, 0.4967], ["Si", 0.0, 0.6667, 0.4967], ["Si", 0.0, 0.1667, 0.4967], ["C", 0.1667, 0.6667, 0.4827], ["C", 0.3333, 0.0, 0.4827], ["C", 0.1667, 0.1667, 0.4827], ["C", 0.3333, 0.5, 0.4827], ["C", 0.5, 0.8333, 0.4827], ["C", 0.5, 0.3333, 0.4827], ["C", 0.6667, 0.6667, 0.4827], ["C", 0.8333, 0.0, 0.4827], ["C", 0.6667, 0.1667, 0.4827], ["C", 0.8333, 0.5, 0.4827], ["C", 0.0, 0.8333, 0.4827], ["C", 0.0, 0.3333, 0.4827], ["Si", 0.1667, 0.6667, 0.4408], ["Si", 0.3333, 0.0, 0.4408], ["Si", 0.1667, 0.1667, 0.4408], ["Si", 0.3333, 0.5, 0.4408], ["Si", 0.5, 0.8333, 0.4408], ["Si", 0.5, 0.3333, 0.4408], ["Si", 0.6667, 0.6667, 0.4408], ["Si", 0.8333, 0.0, 0.4408], ["Si", 0.6667, 0.1667, 0.4408], ["Si", 0.8333, 0.5, 0.4408], ["Si", 0.0, 0.8333, 0.4408], ["Si", 0.0, 0.3333, 0.4408], ["C", 1.0, 0.5, 0.4269], ["C", 0.1667, 0.8333, 0.4269], ["C", 0.0, 0.0, 0.4269], ["C", 0.1667, 0.3333, 0.4269], ["C", 0.3333, 0.6667, 0.4269], ["C", 0.3333, 0.1667, 0.4269], ["C", 0.5, 0.5, 0.4269], ["C", 0.6667, 0.8333, 0.4269], ["C", 0.5, 1.0, 0.4269], ["C", 0.6667, 0.3333, 0.4269], ["C", 0.8333, 0.6667, 0.4269], ["C", 0.8333, 0.1667, 0.4269], ["Si", 1.0, 0.5, 0.3849], ["Si", 0.1667, 0.8333, 0.3849], ["Si", 0.0, 0.0, 0.3849], ["Si", 0.1667, 0.3333, 0.3849], ["Si", 0.3333, 0.6667, 0.3849], ["Si", 0.3333, 0.1667, 0.3849], ["Si", 0.5, 0.5, 0.3849], ["Si", 0.6667, 0.8333, 0.3849], ["Si", 0.5, 1.0, 0.3849], ["Si", 0.6667, 0.3333, 0.3849], ["Si", 0.8333, 0.6667, 0.3849], ["Si", 0.8333, 0.1667, 0.3849], ["C", 0.1667, 0.6667, 0.3709], ["C", 0.3333, 0.0, 0.3709], ["C", 0.1667, 0.1667, 0.3709], ["C", 0.3333, 0.5, 0.3709], ["C", 0.5, 0.8333, 0.3709], ["C", 0.5, 0.3333, 0.3709], ["C", 0.6667, 0.6667, 0.3709], ["C", 0.8333, 0.0, 0.3709], ["C", 0.6667, 0.1667, 0.3709], ["C", 0.8333, 0.5, 0.3709], ["C", 0.0, 0.8333, 0.3709], ["C", 0.0, 0.3333, 0.3709], ["H", 0.1667, 0.6667, 0.3471], ["H", 0.3333, 0.0, 0.3471], ["H", 0.1667, 0.1667, 0.3471], ["H", 0.3333, 0.5, 0.3471], ["H", 0.5, 0.8333, 0.3471], ["H", 0.5, 0.3333, 0.3471], ["H", 0.6667, 0.6667, 0.3471], ["H", 0.8333, 0.0, 0.3471], ["H", 0.6667, 0.1667, 0.3471], ["H", 0.8333, 0.5, 0.3471], ["H", 0.0, 0.8333, 0.3471], ["H", 0.0, 0.3333, 0.3471], ["Si", 0.0042, 0.5012, 0.9992], ["Si", 0.1659, 0.8314, 0.0014], ["Si", 0.0043, 0.9974, 0.0038], ["Si", 0.1661, 0.3346, 0.0021], ["Si", 0.339, 0.6665, 0.997], ["Si", 0.3336, 0.1711, 0.0005], ["Si", 0.4937, 0.4949, 0.0004], ["Si", 0.6789, 0.8464, 0.9959], ["Si", 0.5061, 0.0018, 0.9991], ["Si", 0.6684, 0.3279, 0.9985], ["Si", 0.8368, 0.667, 0.001], ["Si", 0.8417, 0.1674, 0.0021], ["C", 0.172, 0.6683, 0.0132], ["C", 0.3362, 0.0023, 0.0118], ["C", 0.1678, 0.1672, 0.0152], ["C", 0.3339, 0.5012, 0.0152], ["C", 0.506, 0.8348, 0.0116], ["C", 0.5028, 0.333, 0.0139], ["C", 0.6665, 0.6685, 0.0104], ["C", 0.8378, 0.9992, 0.0149], ["C", 0.6708, 0.1645, 0.014], ["C", 0.8345, 0.4989, 0.0126], ["C", 0.0012, 0.8303, 0.0166], ["C", 0.0017, 0.336, 0.0151], ["Si", 0.1679, 0.6667, 0.0554], ["Si", 0.3342, 0.0005, 0.0555], ["Si", 0.1671, 0.1672, 0.0568], ["Si", 0.3335, 0.5008, 0.0562], ["Si", 0.5013, 0.8333, 0.0548], ["Si", 0.5005, 0.3333, 0.0559], ["Si", 0.666, 0.6675, 0.0549], ["Si", 0.833, 0.999, 0.0565], ["Si", 0.6671, 0.1661, 0.0559], ["Si", 0.8336, 0.4997, 0.0554], ["Si", 0.0, 0.8322, 0.0573], ["Si", 0.0004, 0.3343, 0.0565], ["C", 0.1667, 0.5, 0.0698], ["C", 0.3333, 0.8333, 0.0698], ["C", 0.1667, 1.0, 0.0698], ["C", 0.3333, 0.3333, 0.0698], ["C", 0.5, 0.6667, 0.0698], ["C", 0.5, 0.1667, 0.0698], ["C", 0.6667, 0.5, 0.0698], ["C", 0.8333, 0.8333, 0.0698], ["C", 0.6667, 1.0, 0.0698], ["C", 0.8333, 0.3333, 0.0698], ["C", 0.0, 0.6667, 0.0698], ["C", 0.0, 0.1667, 0.0698], ["Si", 0.1667, 0.5, 0.1118], ["Si", 0.3333, 0.8333, 0.1118], ["Si", 0.1667, 1.0, 0.1118], ["Si", 0.3333, 0.3333, 0.1118], ["Si", 0.5, 0.6667, 0.1118], ["Si", 0.5, 0.1667, 0.1118], ["Si", 0.6667, 0.5, 0.1118], ["Si", 0.8333, 0.8333, 0.1118], ["Si", 0.6667, 1.0, 0.1118], ["Si", 0.8333, 0.3333, 0.1118], ["Si", 0.0, 0.6667, 0.1118], ["Si", 0.0, 0.1667, 0.1118], ["C", 0.1667, 0.6667, 0.1258], ["C", 0.3333, 0.0, 0.1258], ["C", 0.1667, 0.1667, 0.1258], ["C", 0.3333, 0.5, 0.1258], ["C", 0.5, 0.8333, 0.1258], ["C", 0.5, 0.3333, 0.1258], ["C", 0.6667, 0.6667, 0.1258], ["C", 0.8333, 0.0, 0.1258], ["C", 0.6667, 0.1667, 0.1258], ["C", 0.8333, 0.5, 0.1258], ["C", 0.0, 0.8333, 0.1258], ["C", 0.0, 0.3333, 0.1258], ["Si", 0.1667, 0.6667, 0.1677], ["Si", 0.3333, 0.0, 0.1677], ["Si", 0.1667, 0.1667, 0.1677], ["Si", 0.3333, 0.5, 0.1677], ["Si", 0.5, 0.8333, 0.1677], ["Si", 0.5, 0.3333, 0.1677], ["Si", 0.6667, 0.6667, 0.1677], ["Si", 0.8333, 0.0, 0.1677], ["Si", 0.6667, 0.1667, 0.1677], ["Si", 0.8333, 0.5, 0.1677], ["Si", 0.0, 0.8333, 0.1677], ["Si", 0.0, 0.3333, 0.1677], ["C", 1.0, 0.5, 0.1816], ["C", 0.1667, 0.8333, 0.1816], ["C", 0.0, 0.0, 0.1816], ["C", 0.1667, 0.3333, 0.1816], ["C", 0.3333, 0.6667, 0.1816], ["C", 0.3333, 0.1667, 0.1816], ["C", 0.5, 0.5, 0.1816], ["C", 0.6667, 0.8333, 0.1816], ["C", 0.5, 1.0, 0.1816], ["C", 0.6667, 0.3333, 0.1816], ["C", 0.8333, 0.6667, 0.1816], ["C", 0.8333, 0.1667, 0.1816], ["Si", 1.0, 0.5, 0.2236], ["Si", 0.1667, 0.8333, 0.2236], ["Si", 0.0, 0.0, 0.2236], ["Si", 0.1667, 0.3333, 0.2236], ["Si", 0.3333, 0.6667, 0.2236], ["Si", 0.3333, 0.1667, 0.2236], ["Si", 0.5, 0.5, 0.2236], ["Si", 0.6667, 0.8333, 0.2236], ["Si", 0.5, 1.0, 0.2236], ["Si", 0.6667, 0.3333, 0.2236], ["Si", 0.8333, 0.6667, 0.2236], ["Si", 0.8333, 0.1667, 0.2236], ["C", 0.1667, 0.6667, 0.2376], ["C", 0.3333, 0.0, 0.2376], ["C", 0.1667, 0.1667, 0.2376], ["C", 0.3333, 0.5, 0.2376], ["C", 0.5, 0.8333, 0.2376], ["C", 0.5, 0.3333, 0.2376], ["C", 0.6667, 0.6667, 0.2376], ["C", 0.8333, 0.0, 0.2376], ["C", 0.6667, 0.1667, 0.2376], ["C", 0.8333, 0.5, 0.2376], ["C", 0.0, 0.8333, 0.2376], ["C", 0.0, 0.3333, 0.2376], ["H", 0.1667, 0.6667, 0.2614], ["H", 0.3333, 0.0, 0.2614], ["H", 0.1667, 0.1667, 0.2614], ["H", 0.3333, 0.5, 0.2614], ["H", 0.5, 0.8333, 0.2614], ["H", 0.5, 0.3333, 0.2614], ["H", 0.6667, 0.6667, 0.2614], ["H", 0.8333, 0.0, 0.2614], ["H", 0.6667, 0.1667, 0.2614], ["H", 0.8333, 0.5, 0.2614], ["H", 0.0, 0.8333, 0.2614], ["H", 0.0, 0.3333, 0.2614], ["O", 0.8194, 0.3876, 0.7436], ["O", 0.4898, 0.8704, 0.915], ["Al", 0.0543, 0.8084, 0.8295], ["P", 0.4997, 0.7073, 0.8172], ["P", 0.2459, 0.8494, 0.7053], ["O", 0.6159, 0.8121, 0.6443], ["Al", 0.2807, 0.4065, 0.8261], ["O", 0.8289, 0.8317, 0.7448], ["N", 0.073, 0.1082, 0.7512], ["O", 0.5085, 0.0022, 0.9621], ["O", 0.8752, 0.1607, 0.9667], ["N", 0.8531, 0.0709, 0.7184], ["Al", 0.5328, 0.7004, 0.7079], ["P", 0.0024, 0.8372, 0.9521], ["O", 0.7155, 0.38, 0.8336], ["N", 0.1911, 0.6622, 0.8709], ["O", 0.6102, 0.8849, 0.6969], ["N", 0.4905, 0.6605, 0.7455], ["P", 0.0081, 0.5642, 0.6823], ["N", 0.9398, 0.4042, 0.8627], ["P", 0.018, 0.0838, 0.8326], ["O", 0.8585, 0.0499, 0.8309], ["O", 0.239, 0.8494, 0.9131], ["O", 0.2777, 0.871, 0.742], ["P", 0.554, 0.019, 0.9288], ["O", 0.4164, 0.3689, 0.8232], ["Al", 0.3253, 0.5636, 0.7657], ["O", 0.8021, 0.6499, 0.645], ["O", 0.4327, 0.0555, 0.7942], ["O", 0.0074, 0.9725, 0.9672], ["P", 0.8083, 0.6811, 0.6789], ["N", 0.1455, 0.6841, 0.6987], ["Al", 0.1181, 0.2484, 0.8969], ["P", 0.8803, 0.4648, 0.834], ["N", 0.2993, 0.3317, 0.9155], ["O", 0.6004, 0.0098, 0.7443], ["O", 0.3185, 0.7153, 0.6399], ["O", 0.3423, 0.1715, 0.6465], ["Al", 0.5541, 0.3792, 0.843], ["O", 0.3919, 0.9034, 0.6912], ["O", 0.0224, 0.9508, 0.819], ["Al", 0.8404, 0.5634, 0.7369], ["O", 0.25, 0.3592, 0.7605], ["N", 0.3431, 0.6528, 0.9592], ["N", 0.9574, 0.0888, 0.9181], ["N", 0.7008, 0.1647, 0.6972], ["Al", 0.9744, 0.4493, 0.7679], ["P", 0.5706, 0.4752, 0.7135], ["O", 0.8262, 0.0206, 0.7743], ["N", 0.6659, 0.2995, 0.9626], ["O", 0.9259, 0.625, 0.8356], ["O", 0.9767, 0.4149, 0.6929], ["O", 0.4848, 0.1837, 0.7376], ["O", 0.1435, 0.8464, 0.6445], ["N", 0.6544, 0.7306, 0.803], ["O", 0.8418, 0.1875, 0.6476], ["O", 0.5721, 0.403, 0.9243], ["Al", 0.3907, 0.9221, 0.8198], ["O", 0.973, 0.6456, 0.7637], ["N", 0.3983, 0.3795, 0.7034], ["N", 0.3462, 0.5769, 0.8056], ["O", 0.9081, 0.841, 0.684], ["P", 0.0961, 0.239, 0.7747], ["N", 0.1738, 0.3377, 0.9639], ["O", 0.9425, 0.4357, 0.8063], ["O", 0.538, 0.6425, 0.9095], ["O", 0.866, 0.698, 0.9641], ["P", 0.1121, 0.4969, 0.8741], ["P", 0.6825, 0.027, 0.7153], ["P", 0.8236, 0.05, 0.9399], ["O", 0.4985, 0.6856, 0.8516], ["O", 0.4544, 0.4612, 0.9641], ["Al", 0.6512, 0.6802, 0.764], ["O", 0.0215, 0.5, 0.9637], ["P", 0.308, 0.3271, 0.9506], ["O", 0.1776, 0.3715, 0.6447], ["N", 0.6517, 0.5173, 0.745], ["N", 0.6495, 0.6261, 0.6932], ["N", 0.7262, 0.0997, 0.9208], ["O", 0.1867, 0.9546, 0.6999], ["N", 0.7006, 0.884, 0.9565], ["N", 0.5251, 0.8697, 0.8119], ["O", 0.6156, 0.3706, 0.6962], ["O", 0.6394, 0.3074, 0.6445], ["O", 0.5263, 0.0038, 0.6434], ["Al", 0.7204, 0.9324, 0.8058], ["O", 0.463, 0.225, 0.8665], ["Al", 0.0854, 0.9395, 0.6669], ["P", 0.8944, 0.9979, 0.7465], ["O", 0.1943, 0.8077, 0.8067], ["Al", 0.657, 0.2704, 0.7239], ["Al", 0.4825, 0.4587, 0.9019], ["O", 0.1364, 0.8335, 0.9647], ["Al", 0.1595, 0.739, 0.7696], ["N", 0.0767, 0.1163, 0.8659], ["Al", 0.4623, 0.8154, 0.6638], ["Al", 0.9624, 0.953, 0.8913], ["Al", 0.2982, 0.4444, 0.6747], ["Al", 0.4504, 0.0356, 0.7577], ["O", 0.8063, 0.831, 0.8748], ["O", 0.9996, 0.545, 0.6474], ["N", 0.1166, 0.2283, 0.8098], ["N", 0.8751, 0.5897, 0.6949], ["Al", 0.2283, 0.2606, 0.7252], ["O", 0.4714, 0.4646, 0.6456], ["O", 0.9955, 0.2948, 0.766], ["P", 0.4913, 0.1049, 0.8756], ["N", 0.5079, 0.1295, 0.9136], ["O", 0.7688, 0.3673, 0.9089], ["O", 0.0263, 0.0328, 0.6447], ["P", 0.6384, 0.3113, 0.9297], ["Al", 0.7946, 0.2475, 0.8874], ["Al", 0.4871, 0.3228, 0.6638], ["O", 0.3169, 0.1929, 0.9637], ["O", 0.0955, 0.4255, 0.9074], ["Al", 0.9454, 0.2359, 0.6889], ["O", 0.1315, 0.2896, 0.6973], ["N", 0.3755, 0.9474, 0.8623], ["Al", 0.6687, 0.1646, 0.6581], ["O", 0.6429, 0.1372, 0.865], ["O", 0.3873, 0.6303, 0.684], ["O", 0.5942, 0.5123, 0.8702], ["O", 0.1072, 0.8517, 0.8666], ["O", 0.1675, 0.5801, 0.7615], ["Al", 0.5115, 0.7439, 0.9367], ["P", 0.2253, 0.8233, 0.881], ["Al", 0.6354, 0.6956, 0.8738], ["O", 0.9911, 0.847, 0.9196], ["O", 0.1945, 0.4188, 0.8612], ["Al", 0.1654, 0.4985, 0.9458]]}, "structure_after_r2scan": {"lattice_angstrom": [[9.228, 5.328, 0.0], [-9.228, 5.328, 0.0], [0.0, 0.0, 45.035]], "sites_fractional": [["Si", 0.0003, 0.5077, 0.6099], ["Si", 0.1611, 0.8331, 0.6091], ["Si", 0.0021, 0.0056, 0.6094], ["Si", 0.1699, 0.3417, 0.6092], ["Si", 0.3289, 0.6743, 0.6062], ["Si", 0.3309, 0.1646, 0.6096], ["Si", 0.4931, 0.4958, 0.609], ["Si", 0.6548, 0.8281, 0.6095], ["Si", 0.4993, 0.9961, 0.6068], ["Si", 0.6616, 0.3299, 0.6069], ["Si", 0.8264, 0.6661, 0.6081], ["Si", 0.84, 0.1696, 0.6091], ["C", 0.159, 0.6674, 0.5935], ["C", 0.3316, 0.999, 0.5953], ["C", 0.1681, 0.1716, 0.595], ["C", 0.3339, 0.5055, 0.5945], ["C", 0.4984, 0.8346, 0.592], ["C", 0.4971, 0.3316, 0.5943], ["C", 0.661, 0.6641, 0.5952], ["C", 0.8308, 0.999, 0.5964], ["C", 0.6694, 0.1671, 0.5947], ["C", 0.8302, 0.4996, 0.5958], ["C", 0.9944, 0.8337, 0.595], ["C", 0.0008, 0.3388, 0.5959], ["Si", 0.1646, 0.6665, 0.5523], ["Si", 0.3326, 0.9994, 0.553], ["Si", 0.1674, 0.1678, 0.5531], ["Si", 0.3339, 0.501, 0.5527], ["Si", 0.5, 0.8335, 0.5516], ["Si", 0.4991, 0.3329, 0.5525], ["Si", 0.6652, 0.6662, 0.553], ["Si", 0.8326, 0.9995, 0.5535], ["Si", 0.6676, 0.1664, 0.5525], ["Si", 0.8332, 0.5, 0.5529], ["Si", 0.9986, 0.8332, 0.553], ["Si", 0.0003, 0.3347, 0.5532], ["C", 0.1667, 0.5, 0.5387], ["C", 0.3333, 0.8333, 0.5387], ["C", 0.1667, 1.0, 0.5387], ["C", 0.3333, 0.3333, 0.5387], ["C", 0.5, 0.6667, 0.5387], ["C", 0.5, 0.1667, 0.5387], ["C", 0.6667, 0.5, 0.5387], ["C", 0.8333, 0.8333, 0.5387], ["C", 0.6667, 1.0, 0.5387], ["C", 0.8333, 0.3333, 0.5387], ["C", 0.0, 0.6667, 0.5387], ["C", 0.0, 0.1667, 0.5387], ["Si", 0.1667, 0.5, 0.4967], ["Si", 0.3333, 0.8333, 0.4967], ["Si", 0.1667, 1.0, 0.4967], ["Si", 0.3333, 0.3333, 0.4967], ["Si", 0.5, 0.6667, 0.4967], ["Si", 0.5, 0.1667, 0.4967], ["Si", 0.6667, 0.5, 0.4967], ["Si", 0.8333, 0.8333, 0.4967], ["Si", 0.6667, 1.0, 0.4967], ["Si", 0.8333, 0.3333, 0.4967], ["Si", 0.0, 0.6667, 0.4967], ["Si", 0.0, 0.1667, 0.4967], ["C", 0.1667, 0.6667, 0.4827], ["C", 0.3333, 0.0, 0.4827], ["C", 0.1667, 0.1667, 0.4827], ["C", 0.3333, 0.5, 0.4827], ["C", 0.5, 0.8333, 0.4827], ["C", 0.5, 0.3333, 0.4827], ["C", 0.6667, 0.6667, 0.4827], ["C", 0.8333, 0.0, 0.4827], ["C", 0.6667, 0.1667, 0.4827], ["C", 0.8333, 0.5, 0.4827], ["C", 0.0, 0.8333, 0.4827], ["C", 0.0, 0.3333, 0.4827], ["Si", 0.1667, 0.6667, 0.4408], ["Si", 0.3333, 0.0, 0.4408], ["Si", 0.1667, 0.1667, 0.4408], ["Si", 0.3333, 0.5, 0.4408], ["Si", 0.5, 0.8333, 0.4408], ["Si", 0.5, 0.3333, 0.4408], ["Si", 0.6667, 0.6667, 0.4408], ["Si", 0.8333, 0.0, 0.4408], ["Si", 0.6667, 0.1667, 0.4408], ["Si", 0.8333, 0.5, 0.4408], ["Si", 0.0, 0.8333, 0.4408], ["Si", 0.0, 0.3333, 0.4408], ["C", 1.0, 0.5, 0.4269], ["C", 0.1667, 0.8333, 0.4269], ["C", 0.0, 0.0, 0.4269], ["C", 0.1667, 0.3333, 0.4269], ["C", 0.3333, 0.6667, 0.4269], ["C", 0.3333, 0.1667, 0.4269], ["C", 0.5, 0.5, 0.4269], ["C", 0.6667, 0.8333, 0.4269], ["C", 0.5, 1.0, 0.4269], ["C", 0.6667, 0.3333, 0.4269], ["C", 0.8333, 0.6667, 0.4269], ["C", 0.8333, 0.1667, 0.4269], ["Si", 1.0, 0.5, 0.3849], ["Si", 0.1667, 0.8333, 0.3849], ["Si", 0.0, 0.0, 0.3849], ["Si", 0.1667, 0.3333, 0.3849], ["Si", 0.3333, 0.6667, 0.3849], ["Si", 0.3333, 0.1667, 0.3849], ["Si", 0.5, 0.5, 0.3849], ["Si", 0.6667, 0.8333, 0.3849], ["Si", 0.5, 1.0, 0.3849], ["Si", 0.6667, 0.3333, 0.3849], ["Si", 0.8333, 0.6667, 0.3849], ["Si", 0.8333, 0.1667, 0.3849], ["C", 0.1667, 0.6667, 0.3709], ["C", 0.3333, 0.0, 0.3709], ["C", 0.1667, 0.1667, 0.3709], ["C", 0.3333, 0.5, 0.3709], ["C", 0.5, 0.8333, 0.3709], ["C", 0.5, 0.3333, 0.3709], ["C", 0.6667, 0.6667, 0.3709], ["C", 0.8333, 0.0, 0.3709], ["C", 0.6667, 0.1667, 0.3709], ["C", 0.8333, 0.5, 0.3709], ["C", 0.0, 0.8333, 0.3709], ["C", 0.0, 0.3333, 0.3709], ["H", 0.1667, 0.6667, 0.3471], ["H", 0.3333, 0.0, 0.3471], ["H", 0.1667, 0.1667, 0.3471], ["H", 0.3333, 0.5, 0.3471], ["H", 0.5, 0.8333, 0.3471], ["H", 0.5, 0.3333, 0.3471], ["H", 0.6667, 0.6667, 0.3471], ["H", 0.8333, 0.0, 0.3471], ["H", 0.6667, 0.1667, 0.3471], ["H", 0.8333, 0.5, 0.3471], ["H", 0.0, 0.8333, 0.3471], ["H", 0.0, 0.3333, 0.3471], ["Si", 0.0042, 0.5001, 0.999], ["Si", 0.1663, 0.8309, 0.0014], ["Si", 0.0037, 0.9966, 0.0035], ["Si", 0.1657, 0.3333, 0.0018], ["Si", 0.3392, 0.6652, 0.997], ["Si", 0.333, 0.1694, 0.0005], ["Si", 0.4933, 0.4926, 0.0], ["Si", 0.6781, 0.8443, 0.996], ["Si", 0.5048, 0.9996, 0.9994], ["Si", 0.6682, 0.3259, 0.9982], ["Si", 0.837, 0.6661, 0.0005], ["Si", 0.8413, 0.1659, 0.0018], ["C", 0.1718, 0.6676, 0.0131], ["C", 0.336, 0.0013, 0.012], ["C", 0.1673, 0.1659, 0.0151], ["C", 0.3341, 0.4997, 0.0151], ["C", 0.5055, 0.8336, 0.0119], ["C", 0.5029, 0.3317, 0.0137], ["C", 0.6663, 0.6666, 0.0101], ["C", 0.8376, 0.9982, 0.0149], ["C", 0.6704, 0.1629, 0.0139], ["C", 0.8343, 0.4979, 0.0123], ["C", 0.001, 0.8296, 0.0164], ["C", 0.0011, 0.3345, 0.0149], ["Si", 0.1679, 0.6666, 0.0553], ["Si", 0.3341, 0.0004, 0.0555], ["Si", 0.1669, 0.167, 0.0566], ["Si", 0.3334, 0.5004, 0.0561], ["Si", 0.5012, 0.8329, 0.0548], ["Si", 0.5005, 0.333, 0.0556], ["Si", 0.6658, 0.6668, 0.0547], ["Si", 0.8329, 0.9989, 0.0564], ["Si", 0.6672, 0.1657, 0.0558], ["Si", 0.8335, 0.4994, 0.0552], ["Si", 0.9999, 0.832, 0.0571], ["Si", 0.0003, 0.334, 0.0563], ["C", 0.1667, 0.5, 0.0698], ["C", 0.3333, 0.8333, 0.0698], ["C", 0.1667, 1.0, 0.0698], ["C", 0.3333, 0.3333, 0.0698], ["C", 0.5, 0.6667, 0.0698], ["C", 0.5, 0.1667, 0.0698], ["C", 0.6667, 0.5, 0.0698], ["C", 0.8333, 0.8333, 0.0698], ["C", 0.6667, 1.0, 0.0698], ["C", 0.8333, 0.3333, 0.0698], ["C", 0.0, 0.6667, 0.0698], ["C", 0.0, 0.1667, 0.0698], ["Si", 0.1667, 0.5, 0.1118], ["Si", 0.3333, 0.8333, 0.1118], ["Si", 0.1667, 1.0, 0.1118], ["Si", 0.3333, 0.3333, 0.1118], ["Si", 0.5, 0.6667, 0.1118], ["Si", 0.5, 0.1667, 0.1118], ["Si", 0.6667, 0.5, 0.1118], ["Si", 0.8333, 0.8333, 0.1118], ["Si", 0.6667, 1.0, 0.1118], ["Si", 0.8333, 0.3333, 0.1118], ["Si", 0.0, 0.6667, 0.1118], ["Si", 0.0, 0.1667, 0.1118], ["C", 0.1667, 0.6667, 0.1258], ["C", 0.3333, 0.0, 0.1258], ["C", 0.1667, 0.1667, 0.1258], ["C", 0.3333, 0.5, 0.1258], ["C", 0.5, 0.8333, 0.1258], ["C", 0.5, 0.3333, 0.1258], ["C", 0.6667, 0.6667, 0.1258], ["C", 0.8333, 0.0, 0.1258], ["C", 0.6667, 0.1667, 0.1258], ["C", 0.8333, 0.5, 0.1258], ["C", 0.0, 0.8333, 0.1258], ["C", 0.0, 0.3333, 0.1258], ["Si", 0.1667, 0.6667, 0.1677], ["Si", 0.3333, 0.0, 0.1677], ["Si", 0.1667, 0.1667, 0.1677], ["Si", 0.3333, 0.5, 0.1677], ["Si", 0.5, 0.8333, 0.1677], ["Si", 0.5, 0.3333, 0.1677], ["Si", 0.6667, 0.6667, 0.1677], ["Si", 0.8333, 0.0, 0.1677], ["Si", 0.6667, 0.1667, 0.1677], ["Si", 0.8333, 0.5, 0.1677], ["Si", 0.0, 0.8333, 0.1677], ["Si", 0.0, 0.3333, 0.1677], ["C", 1.0, 0.5, 0.1816], ["C", 0.1667, 0.8333, 0.1816], ["C", 0.0, 0.0, 0.1816], ["C", 0.1667, 0.3333, 0.1816], ["C", 0.3333, 0.6667, 0.1816], ["C", 0.3333, 0.1667, 0.1816], ["C", 0.5, 0.5, 0.1816], ["C", 0.6667, 0.8333, 0.1816], ["C", 0.5, 1.0, 0.1816], ["C", 0.6667, 0.3333, 0.1816], ["C", 0.8333, 0.6667, 0.1816], ["C", 0.8333, 0.1667, 0.1816], ["Si", 1.0, 0.5, 0.2236], ["Si", 0.1667, 0.8333, 0.2236], ["Si", 0.0, 0.0, 0.2236], ["Si", 0.1667, 0.3333, 0.2236], ["Si", 0.3333, 0.6667, 0.2236], ["Si", 0.3333, 0.1667, 0.2236], ["Si", 0.5, 0.5, 0.2236], ["Si", 0.6667, 0.8333, 0.2236], ["Si", 0.5, 1.0, 0.2236], ["Si", 0.6667, 0.3333, 0.2236], ["Si", 0.8333, 0.6667, 0.2236], ["Si", 0.8333, 0.1667, 0.2236], ["C", 0.1667, 0.6667, 0.2376], ["C", 0.3333, 0.0, 0.2376], ["C", 0.1667, 0.1667, 0.2376], ["C", 0.3333, 0.5, 0.2376], ["C", 0.5, 0.8333, 0.2376], ["C", 0.5, 0.3333, 0.2376], ["C", 0.6667, 0.6667, 0.2376], ["C", 0.8333, 0.0, 0.2376], ["C", 0.6667, 0.1667, 0.2376], ["C", 0.8333, 0.5, 0.2376], ["C", 0.0, 0.8333, 0.2376], ["C", 0.0, 0.3333, 0.2376], ["H", 0.1667, 0.6667, 0.2614], ["H", 0.3333, 0.0, 0.2614], ["H", 0.1667, 0.1667, 0.2614], ["H", 0.3333, 0.5, 0.2614], ["H", 0.5, 0.8333, 0.2614], ["H", 0.5, 0.3333, 0.2614], ["H", 0.6667, 0.6667, 0.2614], ["H", 0.8333, 0.0, 0.2614], ["H", 0.6667, 0.1667, 0.2614], ["H", 0.8333, 0.5, 0.2614], ["H", 0.0, 0.8333, 0.2614], ["H", 0.0, 0.3333, 0.2614], ["O", 0.8199, 0.374, 0.7432], ["O", 0.491, 0.8638, 0.9153], ["Al", 0.0567, 0.7925, 0.8289], ["P", 0.4969, 0.6886, 0.8173], ["P", 0.2455, 0.84, 0.7052], ["O", 0.6147, 0.806, 0.6441], ["Al", 0.2764, 0.3859, 0.8262], ["O", 0.8272, 0.8148, 0.7449], ["N", 0.0708, 0.0909, 0.7507], ["O", 0.505, 0.9957, 0.9624], ["O", 0.8769, 0.1578, 0.9664], ["N", 0.8512, 0.0534, 0.7182], ["Al", 0.5297, 0.6861, 0.7079], ["P", 0.0057, 0.838, 0.952], ["O", 0.7134, 0.3666, 0.8337], ["N", 0.1962, 0.6468, 0.8661], ["O", 0.6066, 0.8705, 0.697], ["N", 0.4891, 0.6427, 0.7456], ["P", 0.0079, 0.5531, 0.682], ["N", 0.9384, 0.3912, 0.8625], ["P", 0.0173, 0.0645, 0.8321], ["O", 0.8576, 0.0294, 0.8307], ["O", 0.2278, 0.808, 0.9124], ["O", 0.2779, 0.8585, 0.7418], ["P", 0.5525, 0.011, 0.9294], ["O", 0.4133, 0.3505, 0.8234], ["Al", 0.3242, 0.5454, 0.7659], ["O", 0.8005, 0.6421, 0.645], ["O", 0.4364, 0.0422, 0.7945], ["O", 0.0065, 0.9716, 0.9669], ["P", 0.8074, 0.6694, 0.679], ["N", 0.144, 0.675, 0.6984], ["Al", 0.1207, 0.2383, 0.8947], ["P", 0.8782, 0.4496, 0.8336], ["N", 0.2967, 0.3242, 0.9152], ["O", 0.6001, 0.9964, 0.744], ["O", 0.318, 0.7095, 0.64], ["O", 0.3416, 0.1659, 0.6463], ["Al", 0.5519, 0.3644, 0.8433], ["O", 0.3911, 0.8948, 0.6909], ["O", 0.0225, 0.9327, 0.8182], ["Al", 0.841, 0.5503, 0.7368], ["O", 0.2485, 0.3418, 0.76], ["N", 0.3449, 0.6515, 0.9594], ["N", 0.9539, 0.0851, 0.9168], ["N", 0.7042, 0.1528, 0.697], ["Al", 0.9744, 0.434, 0.7677], ["P", 0.5693, 0.4609, 0.7136], ["O", 0.8239, 0.0033, 0.7743], ["N", 0.6667, 0.2943, 0.9623], ["O", 0.9252, 0.61, 0.8341], ["O", 0.9788, 0.4046, 0.6926], ["O", 0.4848, 0.1684, 0.7373], ["O", 0.1421, 0.8397, 0.6445], ["N", 0.6516, 0.7111, 0.8031], ["O", 0.8414, 0.1819, 0.6471], ["O", 0.567, 0.3909, 0.924], ["Al", 0.3923, 0.9075, 0.8198], ["O", 0.9754, 0.6315, 0.7631], ["N", 0.3976, 0.3677, 0.7031], ["N", 0.344, 0.557, 0.8059], ["O", 0.9075, 0.829, 0.6843], ["P", 0.0944, 0.2218, 0.7741], ["N", 0.1737, 0.3372, 0.9635], ["O", 0.936, 0.4153, 0.8058], ["O", 0.5383, 0.6349, 0.9096], ["O", 0.8691, 0.6978, 0.9636], ["P", 0.1112, 0.4846, 0.8737], ["P", 0.6824, 0.0134, 0.7152], ["P", 0.8233, 0.0464, 0.9399], ["O", 0.4965, 0.6706, 0.8516], ["O", 0.453, 0.4565, 0.9637], ["Al", 0.6493, 0.6619, 0.7641], ["O", 0.023, 0.4996, 0.9636], ["P", 0.3054, 0.3229, 0.9504], ["O", 0.1767, 0.3658, 0.6445], ["N", 0.6515, 0.5019, 0.7449], ["N", 0.6483, 0.6126, 0.6934], ["N", 0.7243, 0.0943, 0.9214], ["O", 0.1867, 0.946, 0.7], ["N", 0.7003, 0.8807, 0.9566], ["N", 0.5232, 0.8508, 0.8114], ["O", 0.6132, 0.3557, 0.6962], ["O", 0.639, 0.3007, 0.6443], ["O", 0.5263, 0.9981, 0.6434], ["Al", 0.719, 0.9129, 0.8057], ["O", 0.4603, 0.2079, 0.8659], ["Al", 0.0839, 0.9313, 0.6671], ["P", 0.892, 0.9807, 0.7464], ["O", 0.197, 0.7932, 0.8062], ["Al", 0.657, 0.2567, 0.7239], ["Al", 0.48, 0.4507, 0.902], ["O", 0.1401, 0.836, 0.9646], ["Al", 0.1615, 0.7243, 0.7692], ["N", 0.0773, 0.0988, 0.8653], ["Al", 0.4616, 0.8064, 0.6638], ["Al", 0.9581, 0.9445, 0.8914], ["Al", 0.2989, 0.4335, 0.674], ["Al", 0.4511, 0.0222, 0.7578], ["O", 0.8053, 0.8167, 0.8751], ["O", 0.9992, 0.5362, 0.6471], ["N", 0.1143, 0.2095, 0.8093], ["N", 0.8732, 0.5761, 0.6945], ["Al", 0.2263, 0.2445, 0.7244], ["O", 0.4698, 0.4571, 0.6455], ["O", 0.9953, 0.2792, 0.7656], ["P", 0.4912, 0.0906, 0.8757], ["N", 0.5042, 0.1183, 0.9137], ["O", 0.7649, 0.3574, 0.9082], ["O", 0.0242, 0.0245, 0.645], ["P", 0.6366, 0.3027, 0.9295], ["Al", 0.7949, 0.2368, 0.8878], ["Al", 0.487, 0.3151, 0.6635], ["O", 0.3142, 0.1893, 0.9637], ["O", 0.0996, 0.4302, 0.9075], ["Al", 0.943, 0.2232, 0.6888], ["O", 0.1282, 0.272, 0.6966], ["N", 0.3776, 0.932, 0.8628], ["Al", 0.6692, 0.1579, 0.6579], ["O", 0.6435, 0.125, 0.8653], ["O", 0.3863, 0.619, 0.6837], ["O", 0.5902, 0.4987, 0.8703], ["O", 0.1101, 0.8348, 0.8658], ["O", 0.168, 0.5643, 0.7615], ["Al", 0.5123, 0.7374, 0.9368], ["P", 0.2242, 0.8012, 0.8799], ["Al", 0.6342, 0.6832, 0.8738], ["O", 0.0023, 0.8511, 0.9194], ["O", 0.1869, 0.3947, 0.862], ["Al", 0.1668, 0.5002, 0.9454]]}, "definitions": "The barrier for holes is the channel's valence edge less the insulator's, and that for electrons is the insulator's conduction edge less the channel's. By our own rule, the glass's valence edge passes over one filled level for every 20 anions, which in oxides usually puts it 0.2 to 0.7 eV under the highest, and with nitrogen can put it further. Its conduction edge passes over up to as many empty levels that are spread over fewer than ten atoms.", "run_times": ["r²SCAN and HSE06 on the channel's crystal (8 atoms): 8 s on 16 vCPUs (Intel Xeon).", "melt, quench and vibrations of the glass with PET-MAD, 6 runs (119 atoms): 1,850 to 2,402 s each on 4 vCPUs (AMD EPYC).", "r²SCAN relaxation of the glass in the DFT code, with no result: 1,349 s on 16 vCPUs (Intel Xeon).", "r²SCAN relaxation of the glass in the DFT code, 5 runs (119 atoms): 199 to 255 s each on 16 vCPUs (AMD EPYC, Intel Xeon).", "levels of the glass in the DFT code, once with HSE06 and twice with dielectric-dependent PBE0, 5 runs (119 atoms): 127 to 495 s each on 16 vCPUs (AMD EPYC, Intel Xeon).", "melt and quench of the insulator on the channel with PET-MAD, 10 runs (298 atoms): 1,329 to 3,364 s each on 16 vCPUs (AMD EPYC).", "r²SCAN relaxation of the stack in the DFT code, 10 runs (394 atoms): 224 to 762 s each on 16 vCPUs (AMD EPYC, Intel Xeon)."]}